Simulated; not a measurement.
{"formula": "NaYS2", "space_group": "R-3m", "property": "band gap under pressure", "method": {"name": "r²SCAN, from cells of slightly less and more volume with the shape and atoms relaxed, at 0 K", "program": "dft", "known_error": "In our tests of r²SCAN on nine mostly stiff crystals without moments, the gap's dE/d ln V was on average 1.0 eV from the measured one and its dE/dP 7 meV per GPa, though a soft crystal's error per GPa can be many times that."}, "notes": ["The remaining notes are on the crystal's structure and ground state.", "The gap in r²SCAN is typically 20 to 30% too narrow, by our tests."], "caution": "The crystal's structure or ground state is in some doubt; see the notes after the results.", "values": {"gap_slope_with_pressure_meV_per_GPa": -42.0, "gap_slope_with_log_volume_eV": 2.01, "least_direct_gap_slope_with_log_volume_eV": 1.29, "hydrostatic_bulk_modulus_GPa": 47.8}, "structure": {"cell": {"a": 3.976, "c": 19.862}, "sites": [["Na", "3a", 0, 0, 0], ["Y", "3b", 0, 0, 0.5], ["S", "6c", 0, 0, 0.2428]], "relaxed_in": "r²SCAN", "starting_structure": "a measured one from the Crystallography Open Database"}, "ground_state": {"method": "r²SCAN", "program": "dft", "energy_above_hull_meV_per_atom": 0, "band_gap_eV": 2.71, "magnetic_order": "none"}, "notes_on_the_results": {"notes": ["With 2% less and more volume (steps of 0.02 in ln V), and the shape and atoms relaxed, the pressure changes by +1.00 and −0.91 GPa, which is a bulk modulus of 47.8 GPa. Each 1% of volume changes a by 0.25% and c by 0.50%.", "The r²SCAN gap changes by −41 meV when squeezed and by +39 meV when stretched, so dE/d ln V is 2.01 eV and dE/dP is −42.0 meV per GPa.", "The least direct gap changes by −26 meV when squeezed and by +25 meV when stretched, so its dE/d ln V is 1.29 eV and its dE/dP is −26.9 meV per GPa.", "The remaining notes are on the crystal's structure and ground state.", "Learned potentials relaxed some other structures of this formula and put them higher, and DFT didn't calculate them, so one may still be lower."]}, "run_times": {"this_property": ["r²SCAN relaxation in a fixed cell, 5 runs (4 atoms, 500 k-points): from 7 s (1 step) to 11 s (3 steps) on 4 vCPUs (AMD EPYC), summing to 46 s.", "r²SCAN single point with band energies, 3 runs (4 atoms, 108 k-points, bands at 46 k-points): 5 to 6 s each on 4 vCPUs (AMD EPYC), summing to 17 s.", "Together these used 4.2 vCPU-minutes."]}}